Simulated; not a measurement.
{"formula": "La5Si3", "space_group": "I4/mcm", "property": "the formation energy and the cohesive energy", "method": {"name": "the RPA on formation and cohesion, starting from the crystal as relaxed in r²SCAN", "program": "VASP 6.6.1", "as_run": ["VASP calculated the energy by the RPA, with exact exchange, on r²SCAN's orbitals, for the structure that r²SCAN relaxed, and moved no atom."], "by_quantity": ["formation energy: RPA"], "in_general": "Exact exchange plus correlation in the random-phase approximation (RPA), on r²SCAN's orbitals, for the relaxed crystal, its elements and most free atoms, without vibrations. It takes metals and magnets. In our tests it missed 41 measured formation enthalpies by 0.05 eV per atom on average, and r²SCAN by 0.07. Twelve light insulators' cohesive energies were 0.1 to 0.4 eV per atom below the measurements in Goldzak et al. (2022). VASP gives the exchange and correlation energies. In a second check, our DFT code repeats them for the crystal and most elements, but no free atom. Our own scripts combine and extrapolate runs with several cutoffs, k-meshes, boxes and frozen cores.", "caveats": ["The error is judged from the changes with the k-mesh and from tests against a second program. It leaves out the RPA's own error.", "The RPA's orbitals, r²SCAN's and not PBEsol's, were chosen here partly because they matched measured energies and volumes slightly better, in tests that may have included this crystal."]}, "notes": ["VASP calculated the energy by the RPA, with exact exchange, on r²SCAN's orbitals, for the structure that r²SCAN relaxed, and moved no atom.", "The exact exchange has a correction for the frozen outer core of Si, from separate runs with and without those shells in the valence.", "The error is judged from the changes with the k-mesh and from tests against a second program. It leaves out the RPA's own error. Between two forms of one formula the elements cancel, which usually leaves an error of 0.01 to 0.025 eV per atom. The calculations went as far as 27 k-points for La₅Si₃, with reduced cutoffs on the finest mesh."], "structure": {"cell": {"a": 8.035, "c": 14.037}, "sites": [["La", "4c", 0, 0, 0], ["La", "16l", 0.1789, 0.6789, 0.1471], ["Si", "4a", 0, 0, 0.25], ["Si", "8h", 0.3887, 0.8887, 0]], "relaxed_in": "r²SCAN", "starting_structure": "a measured one from the Crystallography Open Database"}, "values": {"formation_energy_by_the_RPA_in_eV_per_atom": -0.61, "cohesive_energy_by_the_RPA_in_eV_per_atom": null}, "notes_on_the_results": {"notes": ["Formation energy by the RPA: −0.61 ± 0.03 eV per atom, from double hcp La (space group P6_3/mmc) and Si (space group Fd-3m), whose energies were found beforehand. Solid La and Si are as r²SCAN+rVV10 relaxed them.", "r²SCAN itself gives a formation energy of −0.677 eV per atom.", "There is no cohesive energy by the RPA, since this set-up has no energy for a free atom of La. r²SCAN itself gives a cohesive energy of 4.88 eV per atom.", "La₅Si₃ was run without spin, as is any gapless alloy with at most 0.5 μB on an atom and a net 0.15 per atom, and the error has no allowance for its moments."], "on_the_method": {"uncertainty_of_the_calculation": {"formation energy": "0.03 eV per atom"}}}, "run_times": {"this_calculation": ["Choice of k-meshes: 1 s on 4 vCPUs (Intel Xeon).", "VASP, r²SCAN ground state (16 atoms, 864 k-points): 26 min on 16 vCPUs (Intel Xeon).", "VASP, RPA@r²SCAN total energy with its ground state (16 atoms, 4 k-points, 400 eV cutoff, all bands, 267 eV response cutoff): 8.9 h on 32 vCPUs (AMD EPYC).", "VASP, EXX@r²SCAN energy with its ground state, 2 runs (16 atoms, 4 k-points): 6.3 to 7.1 min each on 16 vCPUs.", "VASP, RPA@r²SCAN total energy at reduced cutoffs with its ground state (16 atoms, 4 k-points, 320 eV cutoff, bands to 150 eV, 103 eV response cutoff): 12 min on 16 vCPUs (Intel Xeon).", "VASP, RPA@r²SCAN total energy at reduced cutoffs with its ground state, 2 runs (16 atoms, 320 eV cutoff, bands to 150 eV, 103 eV response cutoff): 39 min (3×3×3 k-mesh) and 41 min (16 k-points) on 32 vCPUs.", "Together these used 341 vCPU-hours."]}}